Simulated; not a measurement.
{"material": "amorphous SiO₂/largely crystalline HfO₂ with an oxide layer of 75% Y and 25% Eu", "family": "dipole layers between amorphous silica and largely crystalline hafnia", "design": {"dopant": "Y", "codopant": "Eu", "share": 25}, "added_cations_1e14_per_cm2": {"Eu": 1.81, "Y": 5.44}, "method": "Learned potentials made this structure. NEP89 quenched the two films, and PET-MAD relaxed them, and then, with every mass set to 25 u, melted the middle of the stack at 5000 K, held it at 3200 K for 4.5 ps, cooled it to 1400 K in 9 ps and then to 100 K, and relaxed it. r²SCAN in VASP at 420 eV (PAW, Γ point, dipole correction) then relaxed it for up to 12 steps, towards 0.12 eV/Å. Atoms tagged 0 stayed where the potentials put them, and those tagged 2 moved as one body. A threshold shift is the vacuum step of a blank, which is the same stack with a layer of HfO₂, less this stack's. The learned potential is poor for open 4f shells, so it melted Y in place of Eu, and only the DFT relaxation tells the two apart. There Eu is trivalent, with its 4f electrons held in the core, so their levels are left out of the gap. Our DFT code has no PAW file of Eu, Gd or Yb with 4f in the core, so VASP calculated these cells. The undoped ones are our DFT code's.", "check_against_measurements": "This method missed its check: for six elements, differences between mean shifts were 0.32 V off, where 0.25 was allowed and predicting no change gives 0.44. That supports a large change's direction, and not its size. The other quantities are unchecked. No measured shift was compared for Eu. Measured with Y alone, in other stacks: −0.14 V for 0.1 nm of its oxide, and −0.22 V for 0.7 nm (Zheng et al., IEEE Transactions on Electron Devices, 2022).", "limits": "There is no silicon channel, gate metal or fixed charge, and the layer was put at the interface by hand. The potentials have no explicit long-range electrostatics. PET-MAD's energies favour large dipoles more than r²SCAN's do, so it probably exaggerates differences between layers. The slab's free faces can set its gap. The melt's height is fixed by an assumed volume for each oxide, which the added thickness mostly repeats.", "note": "This is one small glass. Its step scatters from glass to glass by 0.6 to 1.2 V, depending on the layer, so only the mean of many is a prediction. A state's shares are of its weight inside VASP's PAW spheres, and another division would give other shares.", "zero_of_the_shifts": "The blank only adds HfO₂ to HfO₂, which should shift nothing, yet its vacuum step lies 0.26 ± 0.05 V from that of the stack with no layer, for an unknown cause. So the zero of these shifts is unsure by about that much, and those from the blank were mostly more negative than the measured ones.", "threshold_shift_of_all_cells_V": {"mean": -0.601, "standard_error": 0.073, "cells": 128, "mean_from_the_stack_with_no_layer": -0.336}, "r2SCAN": {"vacuum_step_hafnia_less_silica_eV": -3.432, "slab_gap_eV": 1.704, "highest_filled_state_shares": {"Si": 0.0, "O": 0.94, "Hf": 0.0, "Y": 0.04, "Eu": 0.01}, "lowest_empty_state_shares": {"Si": 0.0, "O": 0.26, "Hf": 0.73, "Y": 0.0, "Eu": 0.0}, "threshold_shift_V": 1.653, "largest_force_left_eV_per_angstrom": 0.24, "dopants": {"Eu": {"effective_coordination_number": 5.56, "oxygen_bond_angstrom": 2.318, "share_of_its_oxygens_on_Si": 0.58, "share_of_its_oxygens_on_Hf": 0.5}, "Y": {"effective_coordination_number": 4.88, "oxygen_bond_angstrom": 2.242, "share_of_its_oxygens_on_Si": 0.48, "share_of_its_oxygens_on_Hf": 0.62}}, "Si_O_Si_bridges": 38, "oxygens_on_one_Si": 20, "O_O_bonds": 0}, "structure_from_the_learned_potentials": {"cell_angstrom": [10.5, 10.5, 29.0], "elements": "Si O O Si O O O O O O O O O O Si O O O O Si O Si O Si O O O Si O O Si O Si Si O O O O O Si O O Si Si Si Si Si O O O O O O Si Si O O O Si Si Si Si O O O O O O Si Si O O O O O Hf O O Hf Hf O O O Hf Hf O Hf O Hf O O Hf O O O O O O O O O O Hf Hf O Hf O Hf Hf Hf O O Hf O O O O O O O O Hf O O O O O O Hf O O Hf O Hf Hf O Hf O Hf Hf Hf O O O Y O Y O Y O O O O O Y O Y O Y Eu O O O Eu", "tags": "01100000110010110111111101010010011001101110101111100110110000110000011012222112121222122211122222122121112111112111221112112121122211112221212211111111111111111111", "positions_angstrom": [[5.218, 5.362, 7.848], [5.017, 9.404, 10.703], [8.311, 3.626, 9.198], [4.324, 3.213, 5.959], [1.137, 1.319, 5.775], [6.629, 0.207, 5.977], [0.399, 10.289, 7.929], [4.559, 6.758, 7.289], [2.739, 4.812, 9.499], [4.566, 6.78, 14.189], [2.836, 3.386, 5.317], [2.194, 7.564, 6.505], [0.943, 8.352, 9.802], [7.838, 1.337, 8.094], [1.728, 3.573, 9.166], [8.774, 6.122, 9.782], [4.456, 1.588, 6.088], [9.032, 9.265, 9.62], [7.77, 9.586, 11.769], [8.783, 6.438, 14.79], [3.257, 7.293, 10.501], [4.957, 9.34, 9.093], [6.605, 1.183, 12.772], [5.753, 2.108, 11.692], [0.028, 6.51, 5.356], [10.346, 10.06, 11.844], [10.154, 7.907, 7.51], [2.26, 8.651, 10.699], [5.563, 3.87, 5.083], [4.366, 4.037, 7.381], [2.668, 1.264, 11.21], [4.326, 9.26, 6.136], [7.028, 4.199, 5.785], [9.348, 4.87, 8.985], [2.214, 8.543, 12.351], [3.38, 8.829, 8.501], [7.637, 2.713, 5.993], [6.142, 8.324, 8.686], [1.937, 1.402, 12.668], [1.472, 2.885, 6.053], [5.229, 4.767, 17.845], [5.78, 3.403, 12.667], [7.236, 10.213, 13.233], [0.607, 7.782, 6.186], [3.765, 5.725, 10.369], [0.201, 0.11, 6.308], [9.067, 10.259, 10.97], [5.194, 5.579, 9.467], [4.069, 5.236, 11.848], [8.494, 10.419, 14.222], [3.17, 9.092, 15.794], [1.792, 2.91, 7.645], [9.182, 0.542, 5.996], [2.106, 8.429, 16.804], [7.866, 2.127, 9.49], [9.522, 5.233, 7.406], [6.428, 2.202, 10.247], [2.058, 2.363, 10.197], [10.381, 8.952, 8.742], [7.81, 1.194, 6.493], [5.103, 0.162, 6.529], [3.623, 8.076, 7.075], [0.273, 4.216, 9.446], [8.83, 1.283, 10.496], [5.194, 0.178, 8.137], [0.514, 9.245, 5.472], [6.644, 5.122, 7.08], [0.252, 3.848, 5.58], [9.777, 5.136, 5.819], [1.789, 1.396, 14.275], [4.235, 1.59, 11.545], [8.309, 4.967, 5.097], [2.092, 5.326, 15.055], [5.375, 8.481, 22.092], [5.376, 5.762, 21.908], [1.878, 7.016, 23.49], [1.877, 5.763, 21.908], [9.545, 7.291, 13.715], [8.852, 6.359, 19.729], [5.373, 1.761, 23.481], [6.95, 10.105, 20.241], [3.623, 0.468, 23.846], [3.612, 9.764, 20.292], [7.124, 9.599, 22.378], [0.125, 4.354, 22.396], [1.872, 3.236, 22.099], [5.624, 5.421, 13.182], [7.122, 2.908, 23.916], [8.872, 1.761, 23.484], [8.875, 3.239, 22.103], [0.102, 1.505, 19.612], [3.64, 0.279, 16.893], [4.827, 1.973, 19.499], [7.124, 8.163, 23.912], [1.868, 0.512, 21.895], [8.879, 5.767, 21.914], [8.872, 0.514, 21.895], [1.877, 8.483, 22.092], [8.695, 8.392, 19.121], [0.123, 2.908, 23.917], [5.373, 0.51, 21.894], [5.312, 4.348, 15.141], [3.625, 4.351, 22.388], [1.79, 0.268, 19.696], [10.473, 4.635, 20.194], [5.255, 8.768, 19.564], [3.626, 8.164, 23.911], [9.549, 3.185, 19.064], [5.475, 5.503, 19.728], [0.835, 4.284, 16.008], [6.797, 7.0, 19.776], [0.004, 6.812, 18.578], [5.376, 7.015, 23.491], [8.374, 4.933, 18.449], [10.03, 2.984, 17.211], [4.753, 2.022, 16.841], [7.122, 0.466, 23.851], [3.628, 5.719, 23.863], [3.668, 4.418, 20.108], [5.952, 9.517, 13.859], [2.597, 1.494, 18.243], [3.626, 9.599, 22.374], [6.855, 3.982, 20.372], [0.788, 0.228, 14.8], [7.126, 5.72, 23.868], [4.994, 9.646, 17.872], [8.876, 8.486, 22.1], [0.224, 9.59, 20.268], [6.382, 1.851, 20.429], [5.375, 3.235, 22.096], [0.133, 5.72, 23.871], [1.872, 1.761, 23.483], [9.323, 10.283, 17.49], [3.83, 3.172, 18.238], [8.984, 10.423, 19.518], [8.017, 1.808, 19.233], [0.127, 9.601, 22.376], [0.12, 0.466, 23.851], [8.878, 7.018, 23.496], [9.587, 8.23, 17.312], [7.125, 4.353, 22.393], [0.668, 8.25, 16.069], [3.623, 2.909, 23.912], [0.13, 8.164, 23.91], [7.293, 7.59, 10.28], [0.897, 2.666, 14.849], [9.394, 1.259, 15.716], [1.98, 9.598, 17.976], [0.395, 8.94, 13.562], [4.161, 7.071, 19.615], [3.269, 1.255, 14.962], [6.203, 6.946, 12.033], [9.601, 5.204, 15.561], [7.438, 5.63, 14.367], [3.862, 5.879, 15.954], [7.51, 2.492, 15.644], [7.318, 4.476, 16.362], [8.327, 7.31, 16.151], [2.009, 5.958, 19.347], [5.511, 2.252, 14.706], [2.517, 10.291, 10.549], [2.613, 7.052, 17.451], [2.205, 4.333, 17.672], [4.571, 8.379, 12.656]]}, "structure_after_r2SCAN": {"cell_angstrom": [10.5, 10.5, 29.0], "elements": "Si O O Si O O O O O O O O O O Si O O O O Si O Si O Si O O O Si O O Si O Si Si O O O O O Si O O Si Si Si Si Si O O O O O O Si Si O O O Si Si Si Si O O O O O O Si Si O O O O O Hf O O Hf Hf O O O Hf Hf O Hf O Hf O O Hf O O O O O O O O O O Hf Hf O Hf O Hf Hf Hf O O Hf O O O O O O O O Hf O O O O O O Hf O O Hf O Hf Hf O Hf O Hf Hf Hf O O O Y O Y O Y O O O O O Y O Y O Y Eu O O O Eu", "tags": "01100000110010110111111101010010011001101110101111100110110000110000011012222112121222122211122222122121112111112111221112112121122211112221212211111111111111111111", "positions_angstrom": [[5.218, 5.362, 7.848], [4.881, 9.481, 10.702], [8.278, 3.647, 9.216], [4.324, 3.213, 5.959], [1.137, 1.319, 5.775], [6.629, 0.207, 5.977], [0.399, 10.289, 7.929], [4.559, 6.758, 7.289], [2.692, 4.899, 9.383], [4.525, 6.688, 14.141], [2.836, 3.386, 5.317], [2.194, 7.564, 6.505], [0.946, 8.335, 9.774], [7.838, 1.337, 8.094], [1.727, 3.612, 9.123], [8.832, 6.115, 9.8], [4.456, 1.588, 6.088], [9.004, 9.25, 9.576], [7.668, 9.515, 11.683], [8.669, 6.342, 14.511], [3.288, 7.301, 10.462], [4.952, 9.363, 9.1], [6.633, 1.175, 12.567], [5.714, 2.09, 11.544], [0.028, 6.51, 5.356], [10.254, 10.083, 11.776], [10.154, 7.907, 7.51], [2.321, 8.692, 10.549], [5.563, 3.87, 5.083], [4.366, 4.037, 7.381], [2.638, 1.277, 11.127], [4.326, 9.26, 6.136], [7.028, 4.199, 5.785], [9.354, 4.858, 8.978], [2.191, 8.6, 12.217], [3.38, 8.829, 8.501], [7.637, 2.713, 5.993], [6.128, 8.33, 8.747], [1.809, 1.391, 12.526], [1.472, 2.885, 6.053], [4.976, 4.597, 17.626], [5.793, 3.392, 12.486], [7.137, 10.203, 13.109], [0.607, 7.782, 6.186], [3.734, 5.731, 10.301], [0.201, 0.11, 6.308], [8.965, 10.243, 10.906], [5.197, 5.56, 9.469], [3.969, 5.183, 11.776], [8.402, 10.288, 14.089], [2.985, 8.966, 15.536], [1.792, 2.91, 7.645], [9.182, 0.542, 5.996], [1.92, 8.274, 16.527], [7.808, 2.151, 9.453], [9.522, 5.233, 7.406], [6.303, 2.21, 10.075], [2.149, 2.453, 10.166], [10.381, 8.952, 8.742], [7.81, 1.194, 6.493], [5.103, 0.162, 6.529], [3.623, 8.076, 7.075], [0.254, 4.17, 9.45], [8.694, 1.279, 10.507], [5.194, 0.178, 8.137], [0.514, 9.245, 5.472], [6.644, 5.122, 7.08], [0.252, 3.848, 5.58], [9.777, 5.136, 5.819], [1.598, 1.276, 14.105], [4.188, 1.559, 11.613], [8.309, 4.967, 5.097], [2.002, 5.024, 14.778], [5.122, 8.358, 21.788], [5.123, 5.639, 21.604], [1.625, 6.894, 23.186], [1.624, 5.64, 21.604], [9.416, 7.186, 13.422], [8.61, 6.265, 19.44], [5.12, 1.638, 23.177], [6.703, 9.961, 19.967], [3.37, 0.345, 23.542], [3.361, 9.621, 20.013], [6.871, 9.476, 22.074], [-0.128, 4.231, 22.092], [1.619, 3.113, 21.795], [5.535, 5.35, 13.041], [6.868, 2.785, 23.612], [8.618, 1.638, 23.18], [8.621, 3.116, 21.799], [-0.149, 1.377, 19.318], [3.418, 0.144, 16.657], [4.543, 1.83, 19.303], [6.871, 8.04, 23.608], [1.615, 0.39, 21.591], [8.626, 5.644, 21.61], [8.618, 0.391, 21.591], [1.624, 8.36, 21.788], [8.429, 8.273, 18.796], [-0.131, 2.785, 23.613], [5.12, 0.387, 21.59], [5.223, 4.215, 14.954], [3.371, 4.228, 22.084], [1.532, 0.118, 19.396], [10.227, 4.493, 19.935], [5.022, 8.632, 19.3], [3.373, 8.042, 23.607], [9.286, 3.053, 18.824], [5.239, 5.375, 19.45], [0.671, 4.159, 15.786], [6.563, 6.871, 19.541], [-0.226, 6.707, 18.322], [5.122, 6.892, 23.187], [8.117, 4.838, 18.208], [9.753, 2.943, 16.982], [4.545, 1.871, 16.673], [6.868, 0.344, 23.547], [3.375, 5.597, 23.559], [3.446, 4.288, 19.871], [5.796, 9.713, 13.835], [2.357, 1.348, 17.999], [3.372, 9.476, 22.07], [6.606, 3.832, 20.089], [0.654, 0.072, 14.631], [6.872, 5.597, 23.564], [4.794, 9.517, 17.631], [8.622, 8.363, 21.796], [-0.041, 9.465, 19.989], [6.137, 1.713, 20.145], [5.122, 3.112, 21.793], [-0.12, 5.598, 23.567], [1.618, 1.638, 23.179], [9.169, 10.162, 17.238], [3.602, 3.015, 18.002], [8.731, 10.287, 19.211], [7.762, 1.666, 18.955], [-0.127, 9.478, 22.072], [-0.133, 0.343, 23.548], [8.624, 6.895, 23.192], [9.388, 8.124, 17.028], [6.871, 4.23, 22.089], [0.477, 8.08, 15.804], [3.369, 2.786, 23.608], [-0.124, 8.041, 23.606], [7.306, 7.508, 10.267], [0.665, 2.507, 14.705], [9.256, 1.155, 15.497], [1.764, 9.44, 17.705], [0.32, 8.806, 13.344], [3.944, 6.931, 19.316], [3.059, 1.152, 14.824], [6.129, 6.923, 11.988], [9.514, 5.168, 15.336], [7.374, 5.457, 14.112], [3.712, 5.676, 15.756], [7.355, 2.33, 15.429], [7.22, 4.318, 16.076], [8.154, 7.243, 15.836], [1.771, 5.819, 19.066], [5.332, 2.055, 14.46], [2.444, 10.351, 10.407], [2.393, 6.886, 17.172], [1.983, 4.179, 17.455], [4.464, 8.374, 12.663]]}, "run_times": ["melt and quench of 2 cells with the learned potential PET-MAD, 64 runs (164 atoms): 2,312 to 5,777 s each on 4 vCPUs (AMD EPYC, Intel Xeon).", "r²SCAN relaxation in VASP, 128 runs (164 atoms): 1,114 to 4,416 s each on 16 vCPUs (AMD EPYC, Intel Xeon).", "HSE06 single point in VASP, 4 runs (164 atoms): 1,417 to 2,151 s each on 16 vCPUs (AMD EPYC)."]}